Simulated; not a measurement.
{"material": "amorphous Si₄O₅N₂", "defect": "Ni in place of Si", "method": "These results are calculated by density functional theory, in the hybrid HSE06 unless a key names another functional. The film is modelled by 6 periodic cells, with no surface, which were chosen from 32 for a low energy, a wide gap and few dangling bonds. First learned NEP potentials quenched them from the melt at about 4 K/ps and a chosen density, with springs against gas molecules, and the learned PET-MAD-S 1.6 annealed those. r²SCAN then aged each by keeping whichever of over 100 local disturbances lowered it, and r²SCAN+rVV10 relaxed it to zero stress. Plain r²SCAN then relaxed its atoms once more. Each site is a random Si atom of a cell. The film only relaxes about the defect, and isn't melted or annealed with it, so an impurity that was there during growth may be bonded otherwise. Our plane-wave PAW DFT code relaxed each charge at fixed volume and spin, first in r²SCAN (500 eV) from distorted starts and from the neighbouring charges' structures, and then in HSE06 (450 eV) from the best of those, at the k-point (¼, ¼, ¼), with Γ too for the band edges. Spin–orbit coupling and zero-point motion are left out. Charged cells have Kumagai and Oba's correction, and vertical levels that of Gake et al., both in our own code, with the film's dielectric constants from perturbation theory in r²SCAN, at Γ in one to three of its cells.", "known_error": "In our tests, mostly on vacancies, H and main-group guests in oxides and nitrides, a site's thermodynamic level in HSE06 moved by 0.05 eV in VASP at the same structures (root mean square), by 0.2 in a cell four times as large, and by 0.2 with 60% more starts, which moved a mean of six sites by 0.1. Most hardly moved, and a few by 1 eV or more. Those starts moved HSE06's vertical levels by 0.4 eV, and formation energies in both HSE06 and r²SCAN by 0.2, apart from two sites in Si₃N₄. Where we compared them, HSE06's gaps of such cells lay from about 1.5 eV under measured ones (SiO₂ and AlN) to about 1 over (Nb₂O₅), so whether a level near an edge is in a real film's gap isn't settled.", "check_against_measurements": "We found no measured level of an identified defect in an amorphous nitride. In HSE06, eleven vertical levels in amorphous oxides were 0.9 eV from measured absorption, photoemission and detrapping energies (root mean square), which misses our bar of 0.6, though an absorption also has the attraction that these leave out. The error in a change was 1.2 eV, against 2.1 for predicting none. HSE06's thermodynamic levels in two silicate glasses failed against redox potentials in melts: under 80% of pairs were in order, and changes were worse than predicting none. A melt compensates each charge and these cells don't, and the errors follow the defect's charge, by about 1 eV for each unit.", "warnings": ["Some of these results are doubtful; see the notes after them."], "definitions": "A level is the Fermi level at which two relaxed charges are equal in energy, whatever barrier lies between them. A vertical level keeps the atoms of its first charge, and has no attraction between electron and hole. Each method's edges are its own highest filled and lowest empty levels of the same cell with nothing added. They can be tail states, and they and the film's own traps can lie on the miscoordinated atoms that a fast quench leaves. U is the level at which a charge gains an electron less that at which it loses one. It is given only at sites where every carrier is on or beside the defect, and the spin on the Ni changes in both steps with no bond between anions made or broken, so its mean needn't be the difference of the mean levels. A carrier counts as spread if under about half of it lies in a sphere of 15 atoms' volume. So small a cell can't hold a shallow, hydrogen-like state. A state with no unpaired electron is spin-restricted. Each method has its own state of each charge, which is the lowest that it found, except that one with a spread carrier has to be 0.7 eV lower to count, and one with a carrier trapped elsewhere 0.5 eV. Charges that weren't tried can be lower, as the film itself can trap further carriers. A bond is any contact within 0.45 Å of the covalent radii's sum that no third atom bridges at over 80°. Formation energies have the Fermi level at the method's own valence edge, and exchange atoms with fcc Ni and Si. They leave out what the glass itself gained, where undoing the defect shows a gain. If the Ni held all the change, its formal valence would be the charge plus 4. An atom's spin or share is that in its Voronoi cell.", "charges_tried": ["+1", "0", "−1", "−2"], "charges_left_out_as_too_large_for_the_cell": ["−3"], "site": "5 of 6", "place_angstrom": [6.68, 10.19, 7.3], "bonds_of_the_Si_that_was_there_in_r2scan": "O at 1.60, O at 1.63, O at 1.66, N at 1.76 Å", "the_host_cells_atoms_by_number_of_bonds_in_r2scan": {"N": {"2": 1, "3": 19}, "O": {"2": 49, "3": 1}, "Si": {"4": 40}}, "structure_before_relaxing_made_from_the_r2scan_host": {"lattice_angstrom": [[11.436, -0.091, 0.064], [-0.092, 11.406, 0.148], [0.065, 0.148, 11.152]], "positions_angstrom": {"N1": [10.45, 8.49, 7.92], "N2": [9.74, 11.21, 1.17], "N3": [2.96, 6.52, 1.05], "N4": [5.6, 7.33, 1.32], "N5": [2.16, 5.39, 9.82], "N6": [3.51, 3.82, 0.92], "N7": [4.33, 5.38, 3.16], "N8": [11.22, 1.05, 9.98], "N9": [2.45, 9.31, 1.1], "N10": [0.33, 5.61, 5.06], "N11": [7.03, 7.51, 9.93], "N12": [4.31, 1.19, 1.29], "N13": [8.2, 6.93, 7.5], "N14": [7.2, 0.73, 1.1], "N15": [5.28, 9.98, 1.99], "N16": [6.26, 11.31, 6.02], "N17": [2.19, 2.65, 9.19], "N18": [9.1, 6.66, 4.91], "N19": [1.09, 6.95, 7.54], "N20": [9.8, 6.37, 9.81], "O21": [4.19, 5.6, 5.84], "O22": [6.23, 3.07, 0.58], "O23": [2.22, 8.06, 9.94], "O24": [4.86, 5.73, 10.52], "O25": [0.94, 4.33, 7.57], "O26": [7.29, 8.11, 3.23], "O27": [6.69, 2.39, 7.07], "O28": [11.41, 8.08, 5.4], "O29": [8.11, 5.45, 2.86], "O30": [5.93, 6.0, 7.82], "O31": [3.61, 6.83, 8.09], "O32": [10.62, 11.05, 7.28], "O33": [7.74, 1.95, 4.75], "O34": [1.38, 9.65, 6.94], "O35": [5.77, 0.77, 3.4], "O36": [5.89, 3.79, 4.95], "O37": [8.21, 4.31, 6.11], "O38": [3.22, 10.98, 3.24], "O39": [0.96, 0.05, 1.4], "O40": [11.27, 3.72, 9.96], "O41": [10.38, 4.05, 3.48], "O42": [2.35, 0.18, 10.29], "O43": [8.47, 3.08, 1.95], "O44": [10.83, 7.11, 2.96], "O45": [11.01, 2.24, 1.1], "O46": [3.73, 8.16, 3.11], "O47": [1.71, 4.38, 3.02], "O48": [0.44, 7.33, 0.61], "O49": [10.23, 5.76, 7.17], "O50": [0.22, 10.03, 10.8], "O51": [4.71, 2.51, 9.94], "O52": [1.6, 0.58, 7.84], "O53": [6.08, 8.7, 7.55], "O54": [3.87, 2.71, 3.37], "O55": [4.31, 1.54, 7.54], "O56": [10.2, 5.16, 1.26], "O57": [7.99, 11.05, 3.52], "O58": [0.58, 2.87, 4.9], "O59": [8.27, 10.01, 7.29], "O60": [7.67, 9.54, 1.24], "O61": [1.11, 0.33, 5.26], "O62": [4.05, 4.14, 7.96], "O63": [9.16, 7.47, 0.86], "O64": [9.38, 10.39, 9.61], "O65": [6.46, 6.28, 4.73], "O66": [7.49, 5.68, 11.44], "O67": [6.15, 11.28, 8.44], "O68": [10.83, 0.9, 3.4], "O69": [8.9, 2.52, 10.7], "O70": [1.83, 1.58, 3.05], "Si71": [0.71, 1.43, 4.19], "Si72": [5.82, 1.01, 7.18], "Si73": [3.29, 4.06, 2.65], "Si74": [7.16, 3.13, 5.7], "Si75": [1.98, 7.77, 0.42], "Si76": [6.14, 6.56, 11.08], "Si77": [6.46, 8.71, 1.93], "Si78": [10.53, 6.76, 1.38], "Si79": [0.43, 4.24, 4.03], "Si80": [8.2, 10.95, 1.85], "Si81": [5.21, 5.24, 4.64], "Si82": [10.77, 6.86, 4.54], "Si83": [9.67, 10.0, 8.05], "Si84": [0.43, 5.59, 6.76], "Si85": [7.76, 6.69, 3.84], "Si86": [3.83, 2.69, 8.61], "Si87": [10.4, 10.98, 10.72], "Si88": [9.7, 7.01, 8.34], "Si89": [2.21, 6.85, 8.86], "Si90": [10.54, 2.49, 10.7], "Si91": [0.77, 11.15, 6.87], "Si92": [4.67, 2.62, 0.38], "Si93": [5.69, 0.29, 1.81], "Si94": [3.62, 9.64, 2.38], "Si95": [8.71, 5.83, 6.33], "Si96": [0.4, 8.38, 6.9], "Si97": [3.38, 1.22, 2.77], "Si98": [1.27, 4.06, 9.17], "Si99": [7.68, 2.35, 0.74], "Si100": [4.44, 5.62, 7.44], "Si101": [7.05, 0.5, 4.37], "Si102": [8.53, 6.79, 10.74], "Si103": [6.75, 7.35, 8.24], "Si104": [4.18, 6.84, 2.22], "Si105": [1.48, 10.52, 0.4], "Si106": [1.43, 1.13, 9.33], "Si107": [9.27, 4.42, 2.36], "Si108": [3.35, 5.38, 11.11], "Si109": [11.04, 0.76, 1.8], "Ni110": [6.68, 10.19, 7.3]}}, "gap_in_hse06_ev": 5.08, "gap_in_r2scan_ev": 4.14, "levels": [{"charges": "+1/0", "above_valence_edge_in_hse06_ev": 0.37, "below_conduction_edge_in_hse06_ev": 4.72, "above_valence_edge_in_r2scan_ev": -0.3, "notes_on_hse06": ["Here a carrier lies mainly on the film's atoms beyond the defect's first neighbours at charge +1, in a trap that the film has anyway or that the defect made."]}, {"charges": "0/−1", "above_valence_edge_in_hse06_ev": 0.65, "below_conduction_edge_in_hse06_ev": 4.44, "above_valence_edge_in_r2scan_ev": 0.35, "notes_on_hse06": ["Here the spin changes on the atoms beside the Ni, and hardly on the Ni itself."]}, {"charges": "−1/−2", "above_valence_edge_in_hse06_ev": 2.73, "below_conduction_edge_in_hse06_ev": 2.36, "above_valence_edge_in_r2scan_ev": 2.41}], "vertical_levels": [{"from_charge": "0", "to_charge": "−1", "above_valence_edge_in_hse06_ev": 1.76, "below_conduction_edge_in_hse06_ev": 3.32}, {"from_charge": "−1", "to_charge": "−2", "above_valence_edge_in_hse06_ev": 3.89, "below_conduction_edge_in_hse06_ev": 1.2}, {"from_charge": "−2", "to_charge": "−1", "above_valence_edge_in_hse06_ev": 1.67, "below_conduction_edge_in_hse06_ev": 3.42}], "states_in_hse06": [{"charge": "+1", "unpaired_electrons": 5, "carriers": "some trapped elsewhere in the film", "lowest_of_the_charges_tried_at_fermi_levels": "below 0.37 eV", "formation_energy_in_r2scan_ev": 7.76, "correction_included_in_hse06_ev": 0.38, "bonds_of_the_added_Ni": "O at 1.77, O at 1.78, O at 1.82, N at 2.02 Å", "atoms_with_most_spin": [{"atom": "Ni110", "spin": 2.11}, {"atom": "N16", "spin": 0.97, "from_the_added_atom_angstrom": 2.0, "bonds": "Si at 1.81, Si at 1.84, Ni at 2.02 Å"}, {"atom": "N20", "spin": 0.81, "from_the_added_atom_angstrom": 5.4, "bonds": "Si at 1.67, Si at 1.70 Å"}, {"atom": "O67", "spin": 0.33, "from_the_added_atom_angstrom": 1.8, "bonds": "Si at 1.60, Ni at 1.82 Å"}], "other_minima": [{"uncorrected_energy_over_this_in_hse06_ev": 0.04, "unpaired_electrons": 3}, {"uncorrected_energy_over_this_in_hse06_ev": 0.05, "unpaired_electrons": 1}], "unpaired_electrons_tried_in_either_method": [1, 3, 5], "starts": {"HSE06": 9, "r²SCAN": 23}, "largest_force_ev_per_angstrom": 0.013, "relaxed_positions_of_atoms_that_moved_over_0.15_angstrom": {"O30": [5.98, 5.79, 7.93], "O53": [5.92, 8.43, 7.59], "O59": [8.35, 9.94, 7.1], "O63": [9.27, 7.51, 0.72], "O67": [6.23, 11.46, 8.5], "Si103": [6.7, 7.21, 8.28], "Ni110": [6.61, 10.05, 7.4]}}, {"charge": "0", "unpaired_electrons": 2, "carriers": "on or beside the defect", "lowest_of_the_charges_tried_at_fermi_levels": "above 0.37 eV and below 0.65 eV", "formation_energy_in_r2scan_ev": 7.46, "bonds_of_the_added_Ni": "O at 1.76, O at 1.76, O at 1.83, N at 1.99 Å", "atoms_with_most_spin": [{"atom": "Ni110", "spin": 2.05}, {"atom": "N16", "spin": -0.67, "from_the_added_atom_angstrom": 2.0, "bonds": "Si at 1.81, Si at 1.84, Ni at 1.99 Å"}, {"atom": "O53", "spin": 0.24, "from_the_added_atom_angstrom": 1.8, "bonds": "Si at 1.62, Ni at 1.76 Å"}, {"atom": "O59", "spin": 0.23, "from_the_added_atom_angstrom": 1.8, "bonds": "Si at 1.59, Ni at 1.76 Å"}], "other_minima": [{"uncorrected_energy_over_this_in_hse06_ev": -0.29, "unpaired_electrons": 4, "carriers": "some trapped elsewhere in the film"}, {"uncorrected_energy_over_this_in_hse06_ev": -0.29, "unpaired_electrons": 2, "carriers": "some trapped elsewhere in the film"}, {"uncorrected_energy_over_this_in_hse06_ev": 0.59, "unpaired_electrons": 0}], "unpaired_electrons_tried_in_either_method": [0, 2, 4], "starts": {"HSE06": 5, "r²SCAN": 23}, "largest_force_ev_per_angstrom": 0.017, "relaxed_positions_of_atoms_that_moved_over_0.15_angstrom": {"N16": [6.19, 11.43, 5.96], "O30": [5.97, 5.83, 7.92], "O53": [5.92, 8.47, 7.64], "O59": [8.34, 10.0, 7.04], "O67": [6.24, 11.48, 8.45], "Ni110": [6.61, 10.06, 7.34]}}, {"charge": "−1", "unpaired_electrons": 3, "carriers": "on or beside the defect", "lowest_of_the_charges_tried_at_fermi_levels": "above 0.65 eV and below 2.73 eV", "formation_energy_in_r2scan_ev": 7.81, "correction_included_in_hse06_ev": 0.33, "bonds_of_the_added_Ni": "O at 1.78, O at 1.80, O at 1.87, N at 1.94 Å", "atoms_with_most_spin": [{"atom": "Ni110", "spin": 2.12}, {"atom": "O67", "spin": 0.24, "from_the_added_atom_angstrom": 1.9, "bonds": "Si at 1.60, Ni at 1.87 Å"}, {"atom": "N16", "spin": 0.21, "from_the_added_atom_angstrom": 1.9, "bonds": "Si at 1.71, Si at 1.74, Ni at 1.94 Å"}, {"atom": "O59", "spin": 0.18, "from_the_added_atom_angstrom": 1.8, "bonds": "Si at 1.56, Ni at 1.78 Å"}], "other_minima": [{"uncorrected_energy_over_this_in_hse06_ev": 0.3, "unpaired_electrons": 1}], "unpaired_electrons_tried_in_either_method": [1, 3], "starts": {"HSE06": 2, "r²SCAN": 16}, "largest_force_ev_per_angstrom": 0.035, "relaxed_positions_of_atoms_that_moved_over_0.15_angstrom": {"N16": [6.14, 11.47, 5.96], "O30": [5.96, 5.84, 7.92], "O53": [5.9, 8.46, 7.61], "O59": [8.32, 9.91, 7.15], "O67": [6.13, 11.45, 8.51], "Ni110": [6.56, 10.11, 7.27]}}, {"charge": "−2", "unpaired_electrons": 2, "carriers": "on or beside the defect", "lowest_of_the_charges_tried_at_fermi_levels": "above 2.73 eV", "formation_energy_in_r2scan_ev": 10.22, "correction_included_in_hse06_ev": 1.36, "bonds_of_the_added_Ni": "O at 1.87, O at 1.89, O at 1.98, N at 2.04 Å", "atoms_with_most_spin": [{"atom": "Ni110", "spin": 1.74}], "unpaired_electrons_tried_in_either_method": [0, 2], "starts": {"HSE06": 1, "r²SCAN": 14}, "largest_force_ev_per_angstrom": 0.021, "relaxed_positions_of_atoms_that_moved_over_0.15_angstrom": {"N16": [6.03, 11.57, 5.89], "O21": [4.21, 5.75, 5.86], "O30": [5.96, 5.73, 7.96], "O33": [7.61, 2.09, 4.58], "O35": [5.59, 0.81, 3.22], "O51": [4.68, 2.65, 9.89], "O53": [5.8, 8.3, 7.64], "O54": [4.02, 2.78, 3.31], "O55": [4.27, 1.66, 7.44], "O57": [7.83, 11.17, 3.48], "O59": [8.2, 9.82, 7.25], "O62": [3.85, 4.19, 7.89], "O67": [6.07, 11.51, 8.52], "O68": [10.96, 0.98, 3.36], "O70": [2.08, 1.49, 3.24], "Si83": [9.51, 9.94, 8.03], "Si93": [5.68, 0.27, 1.62], "Si97": [3.66, 1.2, 2.86], "Si101": [6.86, 0.63, 4.34], "Si103": [6.7, 7.19, 8.28], "Ni110": [6.32, 10.05, 7.21]}}], "notes_on_the_results": {"warnings": ["HSE06 often shares a hole between two O in silica, as at five of our six sites of Al there, where spin resonance finds it on one."]}}